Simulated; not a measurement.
{"formula": "VRh2Au2", "space_group": "I4/mmm", "property": "magnetic ground state among collinear orders", "method": {"name": "r²SCAN", "program": "dft", "known_error": "On metals of V to Ni other than oxides and halides in our tests, it told rightly whether a magnet has a net moment or is an antiferromagnet in 82 of 96, made strong magnets' net moments 14% too large on average, and gave moments to 13 of 22 that have no magnetic order. Its competing phases and elements may have used any of our builds. Put on one zero, their energies agreed within 0.13 meV per atom in nine of ten, but about one magnetic run in fifty ended in another state."}, "notes": ["The moments are spins alone, and a site's is that within a sphere whose radius is about 0.4 of its atom's shortest bond.", "The values with spin–orbit coupling rest on a further run, with no atom moved and the spins started along c. All the others leave it out.", "The polarisation is averaged over about 0.1 eV.", "Moments that are too large can reverse the polarisation's sign, as they do in iron.", "In our tests r²SCAN made most magnetic metals' net moments too large, a few by over half. A weak moment can be several times too large, and even a large one may not be real."], "caution": "Some of these results are doubtful; see the notes after them.", "values": {"magnetic_order": "ferromagnetic", "kind_of_order_is_decided_in_this_method": false, "net_moment_μB_per_formula_unit": 0.9, "magnetisation_T": 0.14, "site_moments_μB": {"V": 0.82, "Rh": -0.04}, "spin_polarisation_at_fermi_level_percent": 24, "with_spin_orbit": {"sizes_of_spin_moments_μB": {"V": 0.74}, "net_spin_moment_μB_per_formula_unit": 0.75}, "without_it_on_the_same_k_points": {"sizes_of_spin_moments_μB": {"V": 0.73}, "net_spin_moment_μB_per_formula_unit": 0.74}, "list_of_orders": [{"order": "spins opposed in none of the V–V pairs at 2.80 Å and all at 9.92 Å", "energy_meV_per_magnetic_atom": -0.2}, {"order": "parallel spins", "energy_meV_per_magnetic_atom": 0}, {"order": "spins opposed in none of the V–V pairs at 2.80 Å and half at 9.92 Å", "energy_meV_per_magnetic_atom": 1.4}, {"order": "spins opposed in 1/4 of the V–V pairs at 2.80 Å and 1/4 at 9.92 Å", "energy_meV_per_magnetic_atom": 13.7}]}, "structure": {"cell": {"a": 2.797, "c": 19.433}, "sites": [["V", "2a", 0, 0, 0], ["Rh", "4e", 0, 0, 0.4155], ["Au", "4e", 0, 0, 0.1932]], "relaxed_in": "r²SCAN", "starting_structure": "a calculated one from the Alexandria database"}, "ground_state": {"method": "r²SCAN", "program": "dft", "energy_above_hull_meV_per_atom": 78}, "notes_on_the_results": {"notes": ["By their coarse meshes of k-points, the list's energies can be several meV off.", "The magnetic order is undecided, since the lowest states are too close to rank with confidence. One of them has opposed spins and no net moment, and the values are for another.", "This is the lowest state found from nine collinear starts. The list's distances and energies, per V, are from rougher runs with fewer k-points, on the structure relaxed from parallel spins. With the full k-points, and relaxed only where that promised a gain, the best other state lies 0.8 meV per V higher. The list leaves out further states, from +14.0 up."]}}